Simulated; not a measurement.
{"formula": "Cs6UO6", "space_group": "R-3", "property": "refractive index and optical absorption", "method": {"name": "r²SCAN+rVV10 by independent particles, moved to HSE06's gap, without excitons, local fields, phonons or spin–orbit coupling", "program": "dft", "known_error": "In our tests on 54 crystals with direct gaps over 1.2 eV, it missed the refractive index measured below the gap by 3% on average, while Abbe numbers were about a quarter too high, and absorption near the edge was often only half the measured."}, "notes": ["The onsets share the error of HSE06's gap. In our three tests on gaps that end in an empty f level, HSE06 without spin–orbit coupling lay 0 to 1.1 eV above the measured optical gap.", "Coordinates of k are in the reciprocal axes of the conventional cell.", "The remaining notes are on the crystal's structure and ground state.", "Where empty 5f levels set the gap, that in r²SCAN+rVV10 can be far narrower than a hybrid functional's, and we haven't tested it against measurement.", "With spin–orbit coupling a gap in r²SCAN+rVV10 is usually too narrow, so it needn't be nearer the real one than the gap without."], "caution": "Some of these results are doubtful; see the notes after them.", "values": {"refractive_index_at_long_wavelengths": 1.87, "electronic_permittivity": 3.49, "refractive_index_at_589_nm": 1.91, "refractive_index_at_589_nm_by_polarisation": {"across c": 1.92, "along c": 1.9}, "birefringence_at_long_wavelengths": 0.016, "birefringence_at_589_nm": 0.019, "abbe_number": 29, "onset_of_direct_absorption_at_1_per_μm_eV": 4.36, "onset_above_band_gap_eV": 0.7, "onset_of_direct_absorption_at_10_per_μm_eV": 4.8, "direct_absorption_at_589_nm_per_μm": 0, "efficiency_of_an_ideal_solar_cell_0.5_μm_thick_by_direct_absorption_percent": 0.0}, "structure": {"cell": {"a": 10.618, "c": 9.677}, "sites": [["Cs", "18f", 0.0454, 0.2443, 0.6669], ["U", "3a", 0, 0, 0], ["O", "18f", 0.0292, 0.1752, 0.1251]], "relaxed_in": "r²SCAN+rVV10", "starting_structure": "a guess, made by putting other elements into another crystal's structure, and relaxing or resizing it with learned potentials"}, "ground_state": {"method": "r²SCAN+rVV10", "program": "dft", "energy_above_hull_meV_per_atom": 0, "magnetic_order": "none"}, "notes_on_the_results": {"notes": ["Every transition is moved up by 1.34 eV, which makes the least direct gap 3.93 eV, as in HSE06. The band gap in HSE06 is 3.65 eV, and without phonons nothing is absorbed between the two.", "The transition across r²SCAN+rVV10's least direct gap, at the zone-boundary point k = (0.5, 0.5, 0), is forbidden or nearly so: its Kane energy 2|p|²/m is under 0.01 eV. No transition at that point up to 3.0 eV higher has a mean Kane energy of 1 eV.", "Direct absorption that is under 1 per μm, but can still matter in a thick piece, begins at the least direct gap of 3.93 eV.", "The polarisations' onsets lie close together: their spread, from where one reaches 1 per μm to where all do, is 0.07 eV.", "Up to 11 eV, the mean ε₂, smoothed by 0.1 eV, has peaks of 3.0 at 5.2 eV, 3.3 at 7.4 eV and 3.2 at 8.3 eV.", "With an empty 5f shell, the real absorption can begin far under HSE06's gap. UO₃'s begins about 1 eV under it (Wei et al., Chem. Sci. 16, 6744, 2025), and uranyl salts absorb from 2.5 eV (Skrodzki et al., Sci. Rep. 8, 11629, 2018), though our HSE06 gives UO₂F₂ a gap of 5.0 eV. If p, d or f levels of uranium form a band edge, spin–orbit coupling mixes them, which can brighten a weak or forbidden transition, though not one that parity forbids. r²SCAN+rVV10 misplaces the f levels of uranium, so the transitions from or to them are unreliable.", "Spin–orbit coupling, which is left out, narrows the least direct gap by 0.31 eV, and may move the onsets by as much."]}, "run_times": {"this_property": ["HSE06 single point with band energies (13 atoms, 54 k-points, bands at 2 k-points): 62 s on 16 vCPUs (AMD EPYC).", "r²SCAN+rVV10 single point with independent-particle optics (13 atoms, 4×4×4 k-mesh, 122 bands, k·p interpolation between the k-points): 87 s on 4 vCPUs (Intel Xeon).", "r²SCAN+rVV10 single point with independent-particle optics (13 atoms, 4×4×4 k-mesh, 1 k-point for the optics, 38 empty bands): 60 s on 4 vCPUs (Intel Xeon).", "Together these used 26 vCPU-minutes."]}}